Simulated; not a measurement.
{"formula": "BaZr4(PO4)6", "space_group": "R-3", "property": "band gap under pressure", "method": {"name": "r²SCAN, from cells of slightly less and more volume with the shape and atoms relaxed, at 0 K", "program": "dft", "known_error": "In our tests of r²SCAN on nine mostly stiff crystals without moments, the gap's dE/d ln V was on average 1.0 eV from the measured one and its dE/dP 7 meV per GPa, though a soft crystal's error per GPa can be many times that."}, "notes": ["The remaining notes are on the crystal's structure and ground state.", "The gap in r²SCAN is typically 20 to 30% too narrow, by our tests."], "caution": "Some of these results are doubtful; see the notes after them.", "structure": {"cell": {"a": 8.673, "c": 24.121}, "sites": [["Ba", "3a", 0, 0, 0], ["Zr", "6c", 0, 0, 0.1509], ["Zr", "6c", 0, 0, 0.3522], ["P", "18f", 0.0049, 0.2885, 0.7483], ["O", "18f", -0.0201, 0.1818, 0.8013], ["O", "18f", -0.0047, 0.8129, 0.9073], ["O", "18f", 0.0733, 0.223, 0.7002], ["O", "18f", 0.0573, 0.2194, 0.3989]], "relaxed_in": "r²SCAN", "starting_structure": "a measured one from the Crystallography Open Database"}, "values": {"gap_slope_with_pressure_meV_per_GPa": null, "gap_slope_with_log_volume_eV": null, "least_direct_gap_slope_with_log_volume_eV": null, "hydrostatic_bulk_modulus_GPa": 57.1}, "ground_state": {"method": "r²SCAN", "program": "dft", "energy_above_hull_meV_per_atom": 0, "band_gap_eV": 5.24, "magnetic_order": "none"}, "notes_on_the_results": {"notes": ["With 2% less and more volume (steps of 0.02 in ln V), and the shape and atoms relaxed, the pressure changes by +1.01 and −1.27 GPa, which is a bulk modulus of 57.1 GPa. Each 1% of volume changes a by 0.49% and c by 0.03%.", "The r²SCAN gap changes by +82 meV when squeezed and by −121 meV when stretched. Those make no single slope. The squeezed side alone gives a dE/d ln V of −4.09 eV and the stretched side −6.03, and neither counts as a result.", "The least direct gap changes by +75 meV when squeezed and by −129 meV when stretched. Those make no single slope. The squeezed side alone gives a dE/d ln V of −3.77 eV and the stretched side −6.46, and neither counts as a result."]}, "run_times": {"this_property": ["r²SCAN relaxation in a fixed cell, 5 runs (35 atoms, 98 k-points): from 23 s (3 steps) to 38 s (7 steps) on 16 vCPUs (AMD EPYC), summing to 2.5 min.", "r²SCAN single point with band energies, 3 runs (35 atoms, 25 k-points): from 13 s to 18 s (both of those: bands at 34 k-points) on 16 vCPUs (AMD EPYC), summing to 44 s.", "Together these used 52 vCPU-minutes."]}}